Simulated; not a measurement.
{"formula": "CdSn0.9Ge0.1As2", "space_group": "I-42d", "property": "random alloy", "of": {"alloy": "CdSn1-xGexAs2", "x": 0.1}, "method": {"name": "r²SCAN+rVV10 on a special quasirandom cell of 80 atoms, at 0 K and without the entropy of mixing; the gap is HSE06's without spin–orbit coupling, self-consistent on one k-point, plus what a dense mesh adds in the end members, and with degenerate band edges averaged", "program": "The DFT code, and icet 4.0 for the arrangement", "known_error": "In our tests on 14 alloys of tetrahedral semiconductors, the gap (with spin–orbit coupling, where that was calculated) was on average 0.2 eV narrower than the measured one (mostly at low temperature); and six alloys' interaction parameters lay on average 0.03 eV from those fitted to phase diagrams, usually above."}, "notes": ["In our tests two codes' mixing energies differed by up to 1.3 meV per atom, which here would be 0.06 eV in the interaction parameter.", "The cell holds only 2 Ge atoms, so it is a rough stand-in for a random alloy.", "The distances are means over each shared site's 4 nearest atoms.", "The formation energy is relative to hcp Cd, diamond Ge, grey Sn and grey As."], "structure": {"cell": {"a": 6.097, "c": 11.901}, "sites": [["Cd", "4a", 0, 0, 0], [{"Sn": 0.9, "Ge": 0.1}, "4b", 0, 0, 0.5], ["As", "8d", 0.2563, 0.25, 0.125]], "relaxed_in": "r²SCAN+rVV10", "starting_structure": "one between the relaxed CdSnAs2 and CdGeAs2, both begun in the structure of CdSnAs2, which is a calculated one from the Materials Project"}, "values": {"band_gap_eV": 0.29, "band_gap_with_spin_orbit_eV": null, "gap_type": "direct", "valence_top_at": "Γ", "conduction_bottom_at": "Γ", "bowing_at_this_x_eV": null, "end_members_gaps_in_this_structure_eV": {"CdSnAs2": 0.27, "CdGeAs2": 0.52}, "mixing_energy_meV_per_atom": 1.9, "interaction_parameter_eV_per_shared_site": 0.084, "formation_energy_eV_per_atom": -0.174, "density_g_per_cm3": 5.65, "volume_Å3_per_atom": 27.65, "volume_above_vegards_law_percent": 0.0, "mean_nearest_neighbour_distances_Å": {"Sn–As": 2.61, "Ge–As": 2.45}}, "ground_state": {"method": "r²SCAN+rVV10", "program": "dft", "energy_above_hull_meV_per_atom": 2}, "notes_on_the_results": {"notes": ["The gap with spin–orbit coupling has no value, since the coupling was calculated in r²SCAN+rVV10, whose gap is too small here, beside the coupling's strength in these elements, for its change to be carried over safely to HSE06.", "The bowing has no value, since CdSnAs2's gap is so narrow that its bands may be inverted. Taken as they stand, the gaps would give 0.13 eV.", "The structure is the supercell's average, in CdSnAs2's symmetry, and the atoms lie up to 0.16 Å from its sites. A learned potential took the relaxation's first steps, and DFT finished it."]}, "run_times": {"this_property": ["r²SCAN+rVV10 single point, 4 runs (8 atoms): from 13 s (36 k-points, spin-polarised) to 29 s (432 k-points) on 4 vCPUs (Intel Xeon), summing to 80 s.", "r²SCAN+rVV10 relaxation (8 atoms, 75 k-points, 5 steps): 15 s on 4 vCPUs (Intel Xeon).", "r²SCAN+rVV10 relaxation (8 atoms, 200 k-points, 3 steps): 16 s on 16 vCPUs (Intel Xeon).", "r²SCAN+rVV10 single point with band energies, 2 runs (8 atoms, 200 k-points): 14 s (bands at 112 k-points) and 22 s (bands at 301 k-points) on 16 vCPUs (Intel Xeon).", "r²SCAN+rVV10 single point with band energies, 5 runs: from 10 s (8 atoms, 200 k-points, bands at 3 k-points) to 7.8 min (80 atoms, 1 k-point, bands at 5 k-points) on 4 vCPUs (Intel Xeon), summing to 8.8 min.", "r²SCAN+rVV10 single point with density of states (8 atoms, 75 k-points, 600-point k-mesh for the density of states): 29 s on 4 vCPUs (Intel Xeon).", "r²SCAN+rVV10+SOC single point with density of states (8 atoms, 75 k-points, 600-point k-mesh for the density of states): 40 s on 16 vCPUs (AMD EPYC).", "r²SCAN+rVV10+SOC single point with band energies, 2 runs: 23 s (8 atoms, 75 k-points, bands at 9 k-points) and 2.2 min (80 atoms, 1 k-point, bands at 1 k-point) on 16 vCPUs (Intel Xeon).", "r²SCAN+rVV10+SOC single point with band energies, 2 runs (8 atoms, 10 k-points, bands at 2 k-points): 38 to 41 s each on 4 vCPUs (Intel Xeon).", "The learned potential PET-MAD, first guess at the structure, which DFT may not use (8 atoms): 8 s on 4 vCPUs (AMD EPYC).", "r²SCAN+rVV10 single point, 7 runs (8 atoms): from 6 s (75 k-points, light settings) to 17 s (80 k-points) on 4 vCPUs, summing to 94 s.", "r²SCAN+rVV10 relaxation, 2 runs: 5 s (8 atoms, 200 k-points, 5 steps) and 59 s (80 atoms, 2×2×2 k-mesh, 4 steps) on 16 vCPUs (AMD EPYC).", "r²SCAN+rVV10 single point with band energies, 3 runs (8 atoms, 147 k-points): from 5 s (bands at 3 k-points) to 26 s (bands at 70 k-points) on 4 vCPUs, summing to 43 s.", "The learned potential PET-MAD, relaxations of the shaken end members, with the choice of their supercell (80 atoms): 47 s on 4 vCPUs (AMD EPYC).", "HSE06 single point with band energies, 2 runs (8 atoms, 75 k-points, bands at 2 k-points): 3.0 to 3.4 min each on 4 vCPUs (Intel Xeon).", "HSE06 single point with band energies, 2 runs (8 atoms, 10 k-points, bands at 2 k-points): 39 to 40 s each on 16 vCPUs (Intel Xeon).", "icet and the learned potential PET-MAD, search for a special quasirandom structure, and its relaxation to start DFT from (80 atoms): 30 s on 4 vCPUs (AMD EPYC).", "HSE06 single point with unfolded bands (80 atoms, 1 k-point, bands at 1 k-point): 21 min on 32 vCPUs (Intel Xeon).", "HSE06 single point with unfolded bands (80 atoms, 1 k-point, bands at 1 k-point): 38 min on 60 vCPUs (Intel Xeon).", "Together these used 53 vCPU-hours.", "Of these, the runs added for a random alloy's supercell (methods run: r²SCAN+rVV10, a learned potential, HSE06, r²SCAN+rVV10+SOC) used 53 vCPU-hours.", "A calculation may also rest on runs that weren't added for it.", "Its runs, timed or not, include those on its pure end members."]}}